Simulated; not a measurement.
{"formula": "Mn2O3", "space_group": "Pbca", "property": "refractive index and optical absorption", "method": {"name": "r²SCAN+U by independent particles, moved to HSE06's gap, without excitons, local fields, phonons or spin–orbit coupling", "program": "dft"}, "notes": ["HSE06 can hold up moments and open a false gap in a compound that is really a metal, as many with one d electron or a mixed valence are.", "The remaining notes are on the crystal's structure and ground state.", "In our tests on oxides, the gap in r²SCAN with a U missed measured ones by 0.5 eV on average, and was about as often too wide as too narrow.", "r²SCAN+U can choose the wrong magnetic order, or give one to a crystal that really has none."], "caution": "Some of these results are doubtful; see the notes after them.", "structure": {"cell": {"a": 9.476, "b": 9.482, "c": 9.443}, "sites": [["Mn", "4a", 0, 0, 0], ["Mn", "4b", 0, 0, 0.5], ["Mn", "8c", 0.0091, 0.2472, 0.2157], ["Mn", "8c", 0.2133, 0.0012, 0.7546], ["Mn", "8c", 0.243, 0.7145, 0.0075], ["O", "8c", 0.0781, 0.6261, 0.1491], ["O", "8c", 0.0859, 0.1281, 0.8592], ["O", "8c", 0.1207, 0.646, 0.4204], ["O", "8c", 0.1373, 0.1482, 0.5911], ["O", "8c", 0.1424, 0.5823, 0.8782], ["O", "8c", 0.1533, 0.0866, 0.1367]], "relaxed_in": "r²SCAN+U (U = 1.7 eV on Mn)", "starting_structure": "a measured one from the Crystallography Open Database"}, "values": {"refractive_index_at_589_nm": null, "onset_of_direct_absorption_at_1_per_μm_eV": null}, "ground_state": {"method": "r²SCAN+U", "program": "dft", "energy_above_hull_meV_per_atom": 0, "magnetic_order": "ferromagnetic"}, "notes_on_the_results": {"notes": ["The unshifted direct gap is under 0.15 eV. The dipoles grow as one over that gap, and a shift doesn't shrink them, so the absorption near the edge can be far too high. So none of the figures in these notes is given as a value.", "Optical spectrum by independent particles, in the DFT code with r²SCAN+U, without excitons, local fields, phonons or spin–orbit coupling. Every transition is moved up by 1.44 eV, which makes the least direct gap 1.55 eV, as in HSE06. That is also its band gap.", "The transition across r²SCAN+U's least direct gap, at Γ, is forbidden or nearly so: its Kane energy 2|p|²/m is under 0.01 eV. The first one at that point whose mean Kane energy is 1 eV or more lies 1.80 eV higher.", "Averaged over polarisations, absorption reaches 1 per μm (10⁴ cm⁻¹) at 1.75 eV, which is 0.20 eV above the band gap of 1.55 eV, and 10 per μm at 1.97 eV. At 589 nm (2.10 eV) it is 31 per μm.", "Some polarisation reaches 1 per μm at 1.73 eV, and at 1.84 eV all of them do, a spread of 0.11 eV. By axis, it is first reached at 1.84 eV along a, 1.73 eV along b and 1.75 eV along c.", "Up to 9 eV, the mean ε₂, smoothed by 0.1 eV, has peaks of 7.6 at 2.1 eV, 6.2 at 3.1 eV, 5.2 at 4.4 eV and 5.2 at 8.3 eV.", "With the ions held, the mean permittivity is 7.03 in the static limit, for a long-wave index of 2.65 and a birefringence of 0.025. At 589 nm the mean refractive index is 3.49 (3.77 along a, 3.37 along b and 3.33 along c), with a birefringence of 0.440. That photon's energy lies above the direct gap, so the index there is the real part of a complex one, and can change fast with the wavelength. The mean index doesn't rise from 656 nm to 486, where it is 3.48 and 2.63, so it has no Abbe number.", "Sunlight (AM1.5G) offers 27.3 mA/cm² above the band gap of 1.55 eV, of which a film 500 nm thick on a mirror, with no reflection at its front, absorbs 21.8. With only the radiative loss of a perfect absorber with that gap, the film's efficiency would be 25.0%.", "The shift exceeds the gap that it corrects, so the strength of the absorption near the edge is uncertain. In a magnet one shift for all transitions is crude, and those within an ion's own shell, which colour many such crystals, are missing.", "The remaining notes are on the crystal's structure and ground state.", "The gap depends on the magnetic order: on the k-points of the final runs in r²SCAN+U, an order with opposed spins at +9.7 meV per Mn has a gap about 0.4 eV wider than the given order's."], "on_the_method": {"known_error": "Our tests don't cover a spectrum that fails its checks."}}, "run_times": {"this_property": ["HSE06 single point (80 atoms, 4 k-points, spin-polarised): 75 s on 32 vCPUs (AMD EPYC).", "r²SCAN+U single point with independent-particle optics (80 atoms, 54 k-points, 808 bands, k·p interpolation between the k-points, spin-polarised): 18 min on 16 vCPUs (Intel Xeon).", "r²SCAN+U single point with independent-particle optics (80 atoms, 54 k-points, 1 k-point for the optics, 249 empty bands, spin-polarised): 15 min on 16 vCPUs (Intel Xeon).", "Together these used 9.6 vCPU-hours."]}}